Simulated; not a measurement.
{"formula": "Ba2EuSbO6", "space_group": "C2/m", "property": "relaxed structure and ground state", "method": {"name": "revPBE+D3", "program": "dft", "in_general": "The crystal is relaxed with density functional theory in a plane-wave PAW code, using revPBE+D3, with spin. That is revPBE, a GGA functional, with the D3(BJ) correction for dispersion forces. DFT starts from a learned potential's guess (PET-MAD or PET-OMat) where that lies near the starting structure, and from the starting structure too where the guess goes far. A few collinear magnetic orders are tried wherever a moment survives, and the relaxation keeps the starting symmetry unless such an order lowers it. All this is at 0 K, for perfectly ordered crystals, without zero-point energy, spin–orbit coupling or a Hubbard U.", "caveats": ["The ground state's runs didn't search the filling of the open d or f shell, so a state of lower energy, perhaps with a gap, may have been missed."]}, "notes": ["Eu's 4f electrons are in the valence. Functionals often place such levels poorly, and we haven't tested revPBE+D3 on them."], "caution": "Some of these results are doubtful; see the notes after them.", "values": {"volume_Å3_per_atom": 15.55, "density_g_per_cm3": 6.88, "formation_energy_eV_per_atom": -2.51, "band_gap_eV": 0.0, "magnetic_order": "antiferromagnetic", "net_spin_moment_μB_per_formula_unit": 0.0, "largest_atomic_spin_moment_μB": 5.93}, "structure": {"cell": {"a": 10.425, "b": 6.016, "c": 6.085, "beta": 125.41}, "sites": [["Ba", "4i", 0.249, 0, 0.7475], ["Eu", "2a", 0, 0, 0], ["Sb", "2d", 0, 0.5, 0.5], ["O", "4i", 0.2655, 0, 0.2141], ["O", "8j", 0.0263, 0.2644, 0.2933]], "relaxed_in": "revPBE+D3", "starting_structure": "a measured one from the Crystallography Open Database", "before_relaxation": {"space_group": "Fm-3m", "cell": {"a": 8.489}, "sites": [["Ba", "8c", 0.25, 0.25, 0.25], ["Eu", "4a", 0, 0, 0], ["Sb", "4b", 0.5, 0.5, 0.5], ["O", "24e", 0.265, 0, 0]]}}, "measured": ["The calculation began from the structure of COD 1535913 (Zeitschrift für anorganische und allgemeine Chemie 510, 194, 1984)."], "notes_on_the_results": {"notes": ["Relaxed Ba₂EuSbO₆: space group C2/m, 10 atoms in the primitive cell, 15.55 Å³ per atom, 6.88 g/cm³", "The crystal began in space group Fm-3m with 10 atoms in the primitive cell, and lost some of that symmetry.", "Neighbours: Ba has 12 O at 2.74 to 3.35 Å [BaO₁₂ cuboctahedron]. Eu has 6 O (2 at 2.28 and 4 at 2.29 Å) [EuO₆ octahedron]. Sb has 6 O at 2.02 Å [SbO₆ octahedron]. O1 has 1 Sb at 2.02 Å, 1 Eu at 2.28 Å and 4 Ba (1 at 2.74, 2 at 3.03 and 1 at 3.35 Å). O2 has 1 Sb at 2.02 Å, 1 Eu at 2.29 Å and 4 Ba at 2.85 to 3.20 Å. The shortest Ba–Sb distance is 3.68 Å and Ba–Eu 3.69 Å.", "Formation energy: −2.510 eV per atom, from bcc Ba (space group Im-3m), bcc Eu (space group Im-3m, antiferromagnetic in revPBE+D3), rhombohedral Sb (space group R-3m) and O₂ molecules.", "A moment of about 6 μB marks Eu as trivalent, or nearly so. The real trivalent ion has no moment in its ground state, since its orbital moment, which is left out here, cancels its spin. Functionals also tend to put its one empty majority-spin 4f level too low, which can make a gap far too narrow.", "Magnetism: undecided, since the states that were compared may fill their orbitals differently. The results here are for the one that ends lowest, which is antiferromagnetic, with no net moment. Spins are parallel out to 6.02 Å, and opposed in all of the Eu–Eu pairs at 6.04 Å and in all at 6.09 Å. The spins form alternating (001) layers, 5.0 Å apart. In the usual cubic axes of the undistorted crystal, they are (111) layers. The moments within atomic spheres, whose radii are about 0.4 of each atom's shortest bond and so grow with it, are Eu ±5.93 μB.", "This is the lowest state found from 11 collinear starts. On one structure from earlier in the search, far from the final one, rougher runs with fewer k-points give the states these energies in meV per Eu, by the share of Eu–Eu pairs that are opposed: parallel, 0; this order (half at 6.04 Å), +15.5; 2/3 at 6.04 Å, +43. With each relaxed and with the full k-points, this state lies 45 meV per Eu below parallel spins.", "This order ends lower than in the list, after a relaxation that shifts atoms by up to 0.31 Å.", "In our runs on such 4f spins, the parallel order and the best opposed one mostly lie within a few meV, so a difference this large probably comes from another filling of the 4f orbitals. It isn't counted as a coupling of the spins, and the order is in doubt.", "The starting symmetry leaves electrons in a partly filled degenerate level, so strains that split it were tried too, and led to this state. Parallel spins weren't found with it split alike, so the difference between the two isn't a coupling of spins alone, and isn't counted as one.", "Spin–orbit coupling, which is left out here, splits an f shell's levels by itself, so the real crystal may have no such gain and no such distortion.", "Band gap (revPBE+D3): none, so it is a metal. The density of states at the Fermi level, averaged over about 0.1 eV, is 0.59 per eV per atom."], "on_the_method": {"caveats": ["A moment of about 6 μB marks Eu as trivalent, or nearly so. The real trivalent ion has no moment in its ground state, since its orbital moment, which is left out here, cancels its spin. Functionals also tend to put its one empty majority-spin 4f level too low, which can make a gap far too narrow.", "In our runs on such 4f spins, the parallel order and the best opposed one mostly lie within a few meV, so a difference this large probably comes from another filling of the 4f orbitals. It isn't counted as a coupling of the spins, and the order is in doubt."]}}, "run_times": {"this_calculation": ["revPBE+D3 single point, 8 runs (spin-polarised): from 5 s (10 atoms, 4×4×4 k-mesh) to 31 s (20 atoms, 64 k-points, light settings) on 4 vCPUs (AMD EPYC), summing to 89 s.", "revPBE+D3 single point, 3 runs (spin-polarised): from 31 s (20 atoms, 256 k-points) to 2.9 min (40 atoms, 128 k-points) on 16 vCPUs, summing to 4.0 min.", "revPBE+D3 relaxation (10 atoms, 6×6×6 k-mesh, spin-polarised, 4 steps): 14 s on 4 vCPUs (AMD EPYC).", "revPBE+D3 relaxation (20 atoms, 108 k-points, spin-polarised, 8 steps): 19 s on 16 vCPUs (AMD EPYC).", "revPBE+D3 single point, 8 runs (spin-polarised): from 7 s (10 atoms, 128 k-points, light settings) to 18 s (10 atoms, 8×8×8 k-mesh) on 4 vCPUs (AMD EPYC), summing to 82 s.", "revPBE+D3 single point (20 atoms, 256 k-points, spin-polarised): 12 s on 16 vCPUs (AMD EPYC).", "revPBE+D3 relaxation, 4 runs (spin-polarised): from 21 s (10 atoms, 8×8×8 k-mesh, 2 steps) to 7.2 min (40 atoms, 100 k-points, 4 steps) on 16 vCPUs, summing to 8.6 min.", "revPBE+D3 single point with band energies (20 atoms, 256 k-points, bands at 232 k-points, spin-polarised): 33 s on 16 vCPUs (AMD EPYC).", "s-dftd3, D3 dispersion energies at several volumes (20 atoms): 1 s on 4 vCPUs (Intel Xeon).", "Together these used 3.8 vCPU-hours."]}}